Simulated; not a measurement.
{"formula": "Sc6SiAs2Te3", "space_group": "C2/m", "property": "relaxed structure and formation energy", "method": {"name": "r²SCAN", "program": "dft", "known_error": "On compounds other than oxides and halides in our tests, it missed measured formation enthalpies by 0.06 eV per atom and volumes by 1.6% on average. Its competing phases and elements may have used any of our builds. Put on one zero, their energies agreed within 0.13 meV per atom in nine of ten, but about one magnetic run in fifty ended in another state."}, "notes": ["A learned potential took the relaxation's first steps, and DFT finished it. No distortion of lower symmetry was looked for, except any that an order of spins or orbitals brings, so the crystal may be unstable against one.", "The values with spin–orbit coupling rest on a further run, with no atom moved. All the others leave it out.", "The hull is built from a list of measured and predicted phases of these elements, in the same method. Most of those were relaxed by a learned potential and then loosely by DFT, which in a few left the potential's cell as it was.", "In our tests the cohesive energies of 22 transition metals missed by 0.4 eV per atom on average, and a compound carries its elements' errors in proportion.", "The states at the Fermi level are averaged over about 0.1 eV.", "A label such as Sc1 counts that element's sites, in the structure's order.", "The formation energy is relative to hcp Sc (ferromagnetic in r²SCAN, unlike the real metal; the moments lower that metal by about 40 meV per Sc atom), diamond Si, black As (not its usual form) and trigonal Te.", "Our list of phases has no other structure of this formula, so none was compared."], "structure": {"cell": {"a": 17.632, "b": 3.983, "c": 8.116, "beta": 104.64}, "sites": [["Sc", "4i", 0.1563, 0, 0.099], ["Sc", "4i", 0.174, 0, 0.5643], ["Sc", "4i", 0.4939, 0, 0.7728], ["Si", "2a", 0, 0, 0], ["As", "4i", 0.3332, 0, 0.6662], ["Te", "2c", 0, 0, 0.5], ["Te", "4i", 0.3319, 0, 0.1673]], "relaxed_in": "r²SCAN", "before_relaxation": {"source": "a calculated one from the Alexandria database", "space_group": "C2/m", "cell": {"a": 17.657, "b": 3.984, "c": 8.124, "beta": 104.76}, "sites": [["Sc", "4i", 0.1562, 0, 0.0986], ["Sc", "4i", 0.1741, 0, 0.564], ["Sc", "4i", 0.4941, 0, 0.773], ["Si", "2a", 0, 0, 0], ["As", "4i", 0.3333, 0, 0.6667], ["Te", "2c", 0, 0, 0.5], ["Te", "4i", 0.3318, 0, 0.1673]]}}, "values": {"formation_energy_eV_per_atom": -1.379, "energy_above_hull_meV_per_atom": 25, "cohesive_energy_eV_per_atom": 4.83, "band_gap_eV": 0.0, "states_at_fermi_level_per_eV_per_atom": 0.4, "unenhanced_sommerfeld_coefficient_mJ_per_K2_per_mol_of_atoms": 0.94, "density_g_per_cm3": 5.0, "volume_Å3_per_atom": 22.98, "magnetic_order": "none", "formation_energy_with_spin_orbit_eV_per_atom": -1.374, "band_gap_with_spin_orbit_eV": 0.0, "states_at_fermi_level_with_spin_orbit_per_eV_per_atom": 0.4, "dimensions_of_bonding": 3, "is_polar": false, "nearest_neighbours_Å": {"Sc–Si": 2.67, "Sc–As": 2.71, "Sc–Te": 2.97}, "neighbours": {"Sc1": "1 Si at 2.67 Å, 2 As at 2.73 Å, 3 Te (2 at 2.98 and 1 at 3.00 Å) and 3 Sc (2 at 3.67 and 1 at 3.71 Å)", "Sc2": "3 As (2 at 2.71 and 1 at 2.72 Å), 3 Te (2 at 2.97 and 1 at 2.98 Å) and 3 Sc (2 at 3.69 and 1 at 3.71 Å) [ScAs₃Te₃ octahedron, angles 84 to 94°]", "Sc3": "2 Si at 2.70 Å, 1 As at 2.75 Å, 3 Te (1 at 2.98 and 2 at 3.00 Å) and 3 Sc (1 at 3.64 and 2 at 3.67 Å)", "Si": "6 Sc (2 at 2.67 and 4 at 2.70 Å) [octahedron, angles 85 to 95°]", "As": "6 Sc at 2.71 to 2.75 Å", "Te1 and Te2": "6 Sc at 2.97 to 3.00 Å"}, "shortest_distances_of_other_pairs_Å": {"Si–Si": 3.98}, "lowest_mixture_of_other_formulas": [{"formula": "Sc2AsTe", "space_group": "P6_3/mmc", "share_of_atoms": 0.667, "formation_energy_eV_per_atom": -1.547, "structure_is_by_analogy": true}, {"formula": "Sc5Te6", "space_group": "P-3m1", "share_of_atoms": 0.153, "formation_energy_eV_per_atom": -1.433, "structure_is_by_analogy": true}, {"formula": "ScSi", "space_group": "Cmcm", "share_of_atoms": 0.125, "formation_energy_eV_per_atom": -0.87, "structure_is_from": "the Materials Project"}, {"formula": "Sc5Si3", "space_group": "P6_3/mcm", "share_of_atoms": 0.056, "formation_energy_eV_per_atom": -0.81, "structure_is_from": "the Materials Project"}], "energy_above_that_mixture_meV_per_atom": 25}, "notes_on_the_results": {"notes": ["Through its 2 As and 3 Te, Sc1 shares edges with 8 Sc, and corners with 9 Sc (Sc–As/Te–Sc 82 to 179°). Through its 3 As and 3 Te, Sc2 shares edges with 12 Sc, and corners with 6 Sc (Sc–As/Te–Sc 178 to 180°). Through its 1 As and 3 Te, Sc3 shares edges with 5 Sc, and corners with 10 Sc (Sc–As/Te–Sc 82 to 180°). That count leaves out Si.", "No lower state came from starting with parallel spins."]}, "run_times": {"relaxation_and_ground_state": ["The learned potential PET-MAD, first guess at the structure, which DFT may not use (12 atoms): 9 s on 4 vCPUs (Intel Xeon).", "r²SCAN single point, 2 runs (12 atoms): 15 s (135 k-points, light settings) and 18 s (36 k-points, spin-polarised) on 4 vCPUs (AMD EPYC).", "r²SCAN single point, 3 runs (12 atoms): from 10 s (135 k-points, spin-polarised, light settings) to 14 s (405 k-points) on 16 vCPUs, summing to 35 s.", "r²SCAN relaxation (12 atoms, 160 k-points, 4 steps): 15 s on 16 vCPUs (AMD EPYC).", "r²SCAN single point with band energies (12 atoms, 160 k-points, bands at 239 k-points): 19 s on 16 vCPUs (AMD EPYC).", "r²SCAN single point with density of states (12 atoms, 80 k-points, 640-point k-mesh for the density of states): 10 s on 16 vCPUs (AMD EPYC).", "r²SCAN+SOC single point with density of states (12 atoms, 80 k-points, 640-point k-mesh for the density of states): 52 s on 16 vCPUs (AMD EPYC).", "Together these used 38 vCPU-minutes."]}}